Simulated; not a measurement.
{"formula": "La6Sb5S", "space_group": "C2/m", "property": "electric field gradients and quadrupole couplings", "method": {"name": "r²SCAN+rVV10", "program": "dft", "known_error": "In our tests on 74 crystals, 83 quadrupole couplings of various elements lay typically 10% from the measured ones, and within 25% four times in five, though small ones can be far off."}, "notes": ["The gradients are for atoms at rest. Vzz is the tensor's principal value of largest size. A coupling is the size of eQVzz/h, for the isotope's tabulated quadrupole moment Q (Stone, IAEA, INDC(NDS)-0833, 2021). A site's number counts its element's sites in the structure's order.", "Spin–orbit coupling is left out, which can move the gradients at and beside Sb. In our tests it moved some heavy elements' by next to nothing, and Bi's in Bi₂Se₃ by over half."], "caution": "Some of these results are doubtful; see the notes after them.", "structure": {"cell": {"a": 7.88, "b": 13.624, "c": 7.875, "beta": 109.46}, "sites": [["La", "4i", 0.2579, 0, 0.7474], ["La", "8j", 0.2434, 0.3379, 0.7444], ["Sb", "2a", 0, 0, 0], ["Sb", "4g", 0, 0.3299, 0], ["Sb", "4h", 0, 0.1661, 0.5], ["S", "2d", 0, 0.5, 0.5]], "relaxed_in": "r²SCAN+rVV10", "starting_structure": "a calculated one from the Alexandria database"}, "values": {"sites": {"La1": {"Vzz_1e21_V_per_m2": 5.41, "asymmetry": 0.02, "isotope": "139La", "quadrupole_coupling_size_MHz": 26.9, "highest_NQR_line_MHz": 5.77}, "La2": {"Vzz_1e21_V_per_m2": 5.1, "asymmetry": 0.02, "isotope": "139La", "quadrupole_coupling_size_MHz": 25.4, "highest_NQR_line_MHz": 5.44}, "Sb1": {"Vzz_1e21_V_per_m2": -1.32, "asymmetry": 0.37, "Vzz_axis": "along b", "isotope": "121Sb", "quadrupole_coupling_size_MHz": 17.4, "highest_NQR_line_MHz": 5.07}, "Sb2": {"Vzz_1e21_V_per_m2": -0.85, "asymmetry": 0.73, "Vzz_axis": "at 41° to its shortest bond (to La)", "isotope": "121Sb", "quadrupole_coupling_size_MHz": 11.2, "highest_NQR_line_MHz": 3.1}, "Sb3": {"Vzz_1e21_V_per_m2": -1.03, "asymmetry": 0.02, "Vzz_axis": "at 54° to its shortest bond (to La)", "isotope": "121Sb", "quadrupole_coupling_size_MHz": 13.5, "highest_NQR_line_MHz": 4.04}, "S": {"Vzz_1e21_V_per_m2": 0.16, "asymmetry": 0.3, "isotope": "33S", "quadrupole_coupling_size_MHz": 0.261, "highest_NQR_line_MHz": 0.133}}}, "ground_state": {"method": "r²SCAN+rVV10", "program": "dft", "energy_above_hull_meV_per_atom": 15, "magnetic_order": "none"}, "notes_on_the_results": {"notes": ["At Sb1, a coarser mesh of k-points changes the gradient by 8%.", "At Sb2, a coarser mesh of k-points changes the gradient by 15%.", "At Sb3, a coarser mesh of k-points changes the gradient by 15%.", "By Löwdin's projections, Sb1's p orbital along the axis of Vzz holds 1.30 electrons, and the two across it 1.30 each on average; Sb2's p orbital along the axis of Vzz holds 1.30 electrons, and the two across it 1.30 each on average; Sb3's p orbital along the axis of Vzz holds 1.30 electrons, and the two across it 1.30 each on average. These counts move charge from anions to cations, so they compare only between sites with like neighbours, and to about 0.03 electron. In our tests an imbalance of under 0.2 electron followed the gradient poorly.", "At La1, La2 and S, a coarser mesh of k-points may change the gradient by up to a quarter, or by 0.04 × 10²¹ V/m² where it is small."]}, "run_times": {"this_property": ["r²SCAN+rVV10 single point with electric field gradients, 2 runs (12 atoms): 18 s (252 k-points) and 33 s (8×8×8 k-mesh) on 16 vCPUs (AMD EPYC).", "r²SCAN+rVV10 single point (12 atoms, 252 k-points): 32 s on 16 vCPUs (AMD EPYC).", "Together these used 22 vCPU-minutes."]}}